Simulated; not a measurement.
{"formula": "InAl7N8", "space_group": "Cm", "property": "a dopant's or impurity's charge states, levels and formation energy", "of": {"defect": "Cd on In's site"}, "series": ["Guests on In's site in InAl7N8 (Cm)", "Cd on In's site in different crystals"], "results": {"r²SCAN": {"method": {"name": "r²SCAN supercell at one k-point, searched from several starting structures in PBEsol, corrected for its size, and set against HSE06's band edges, with the energies of the states that are stable or nearly so from a larger supercell of 128 atoms", "program": "VASP 6.6.1 for the supercells and the alignment of the band edges, and our DFT code for the host's permittivities, gap in HSE06 and competing phases, with our own scripts for the search, the relaxations and the size correction", "known_error": "As it's run here, 23 levels of single acceptors were 0.20 eV from measured ones on average, or 48% of their mean depth, and mostly too deep. It gave no value for 1 more, which may be the harder ones. The tests of the method as it's run here weren't blind: the calculation, and our rules for which values count, were refined after results on those cases had been seen, though nothing was fitted to them. With earlier builds and no larger supercell, a blind test missed our pass mark on 15 acceptors, whose depths were 0.20 eV from measured ones on average (75% of the mean depth), and mostly too large. Localised holes have come out as much as 0.8 eV too deep, which for Zn in Ga₂O₃ was 108% of the measured depth. Formation energies were checked only for 8 interstitial 3d metals in Si, and were 0.43 eV (16%) from measured ones on average, and mostly too low.", "formation_energies": "They are VASP's, all lowered by 0.05 eV, which is our DFT code's difference from it on single points at a charge of −1, each with its own elements. That is because VASP's PAW files here are lighter."}, "values": {"host_band_gap_in_HSE06_eV": 4.53, "stable_charges": [0, -1], "further_charges_may_be_stable": true, "transition_levels": [{"charges": "0/-1", "rests_on": "the carrier's orbital in the distorted cell without it, which avoids self-interaction", "above_valence_band_eV": 1.26, "below_conduction_band_eV": 3.27, "kind": "hole localised at the defect"}], "formation_energy_with_fermi_level_at_valence_band_top_eV": {"0": 2.77, "-1": 4.03}, "formation_energy_with_fermi_level_in_mid_gap_eV": 1.77, "growth_for_these_energies": {"chemical_potentials_from_elements_at_0_K_eV": {"Cd": 0.0, "In": 0.0}, "in_equilibrium_with": ["the phases into which the crystal would decompose, in its place", "elemental Cd", "elemental In", "solid InN from the Materials Project"]}, "unpaired_electrons": {"0": 1, "-1": 0}}, "bader_charges": {"method": "Bader's partition of r²SCAN's density in our DFT code, on VASP's structures and spins, in units of e. They are usually much smaller than formal charges.", "by_the_cell's_charge": {"−1": {"guest": 0.94, "atom_that_it_replaces": 1.54, "nearest_neighbours": [{"element": "N", "count": 4, "mean_charge": -2.31, "in_the_perfect_crystal": -2.27}]}}}, "second_code": {"method": "Our DFT code repeated the stable states in r²SCAN as single points on VASP's structures and spins, with its own PAW files and its own energies of the elements. It then searched each for a lower electronic state, with the spin free and the atoms held. The structures, the band edges, any change in a larger supercell and any hydrogen-like estimate are taken from the first calculation, so those aren't checked. For a localised carrier only the closed shell at its structure was repeated, since its energy is taken from that.", "levels_above_valence_band": {"(0/−1)": {"VASP_eV": 1.26, "dft_eV": 1.26, "difference_as_percent_of_the_gap": 0.0}}, "formation_energy_from_the_elements_in_mid_gap": {"VASP_eV": 1.82, "dft_eV": 1.76, "difference_as_percent": -2.9}, "search_by_charge": {"−1": "It found no state more than 0.05 eV lower."}}}, "HSE06": {"method": {"name": "HSE06 supercell at one k-point, with the atoms relaxed from where r²SCAN left them after a search in PBEsol, and corrected for its size, with r²SCAN's changes of energy in a larger supercell of 128 atoms", "program": "Our DFT code, after the semilocal runs in VASP 6.6.1, with our own scripts for the search, the relaxations and the size correction", "known_error": "As it's run here, 22 levels of single acceptors were 0.12 eV from measured ones on average, or 29% of their mean depth. It gave no value for 2 more, which may be the harder ones. The tests of the method as it's run here weren't blind: the calculation, and our rules for which values count, were refined after results on those cases had been seen, though nothing was fitted to them. It usually binds a localised hole less deeply than the study in r²SCAN does."}, "values": {"host_band_gap_eV": 4.54, "stable_charges": [1, 0, -1], "further_charges_may_be_stable": true, "transition_levels": [{"charges": "+1/0", "above_valence_band_eV": 0.48, "below_conduction_band_eV": 4.06}, {"charges": "0/-1", "above_valence_band_eV": 0.99, "below_conduction_band_eV": 3.55}], "capture_of_a_carrier": {"charge_before": 0, "captures": "electron", "zero_phonon_line_eV": 3.55, "relaxation_energy_eV": 0.47, "mean_phonon_energy_meV": 78, "huang_rhys_factor": 6.0, "classical_barrier_to_nonradiative_capture_eV": 5.08, "emission_peak_if_radiative_eV": 3.09, "emission_width_at_300_K_eV": 0.47}}}, "DD-RSH-CAM": {"method": {"name": "DD-RSH-CAM supercell at one k-point, with the atoms relaxed from where r²SCAN left them after a search in PBEsol, and corrected for its size, with r²SCAN's changes of energy in a larger supercell of 128 atoms", "program": "Our DFT code, after the semilocal runs in VASP 6.6.1, with our own scripts for the search, the relaxations and the size correction", "known_error": "As it's run here, 20 levels of single acceptors were 0.53 eV from measured ones on average, or 122% of their mean depth, and mostly too deep. We count that as a miss. It gave no value for 4 more, which may be the harder ones. The tests of the method as it's run here weren't blind: the calculation, and our rules for which values count, were refined after results on those cases had been seen, though nothing was fitted to them. Localised holes have come out over 1 eV too deep, which for Li in MgO is over 150% of the measured depth."}, "values": {"host_band_gap_eV": 5.22, "stable_charges": [2, 1, 0, -1], "further_charges_may_be_stable": true, "transition_levels": [{"charges": "+2/+1", "above_valence_band_eV": 0.36, "below_conduction_band_eV": 4.85}, {"charges": "+1/0", "above_valence_band_eV": 0.98, "below_conduction_band_eV": 4.24}, {"charges": "0/-1", "above_valence_band_eV": 1.55, "below_conduction_band_eV": 3.66}], "capture_of_a_carrier": {"charge_before": 0, "captures": "electron", "zero_phonon_line_eV": 3.66, "relaxation_energy_eV": 0.63, "mean_phonon_energy_meV": 73, "huang_rhys_factor": 8.7, "classical_barrier_to_nonradiative_capture_eV": 3.62, "emission_peak_if_radiative_eV": 3.03, "emission_width_at_300_K_eV": 0.54}}}}, "agreement": "The functionals r²SCAN, HSE06 and DD-RSH-CAM agree that this defect can turn negative (an acceptor level), but not on whether it can also turn positive (a donor level): in r²SCAN it is stable at a charge of 0 and −1; in HSE06 at +1, 0 and −1; in DD-RSH-CAM at +2, +1, 0 and −1. A level counts here however deep it is, and needn't dope the crystal. In r²SCAN a state at a disputed charge isn't counted, so that difference may not be real. Further charges may be stable in each. Of the levels that can be compared, (0/−1) differs most: r²SCAN, HSE06 and DD-RSH-CAM put it 28%, 22% and 30% of the way up their gaps, and differ by 8% of the gap. These results aren't independent: the hybrids start from r²SCAN's structures and spins, or from each other's, and try no other charge, and r²SCAN takes HSE06's band edges.", "formation_energy_from_the_elements_in_mid_gap": {"about": "The guest comes from its element at 0 K, and any atom that it replaces returns to its own, so no compound limits their chemical potentials. The Fermi level is in the middle of HSE06's gap, and each method has its own lowest charge there. The elements have r²SCAN's structures and magnetic orders in each method, but for weak moments and moves worth under 0.05 eV, and any change that r²SCAN found in a larger supercell is added in each. Unless it's noted otherwise, the r²SCAN and rev-vdW-DF2 values are VASP's, shifted by our DFT code's difference from it on single points in r²SCAN. The HSE06 value comes from the same code and supercells as its levels, with no dispersion forces. The rev-vdW-DF2 value comes from single points in VASP on r²SCAN's structures and spins, at each charge within 0.5 eV of the lowest in r²SCAN. HSE06's and rev-vdW-DF2's formation energies haven't been checked against measurements.", "r²SCAN": {"program": "VASP, shifted towards our DFT code", "charge": -1, "energy_eV": 1.76}, "HSE06": {"program": "our DFT code", "charge": -1, "energy_eV": 1.7, "by_charge_with_fermi_level_at_valence_band_top_eV": {"+1": 2.5, "0": 2.98, "−1": 3.97}}, "rev-vdW-DF2": {"program": "VASP, shifted towards our DFT code", "charge": -1, "energy_eV": 1.53}, "agreement": {"on_the_sign": "they agree", "spread_eV": 0.23, "spread_as_percent_of_the_mean_size": 14}}, "explaining_quantities": {"about": "These are for the first supercell, and the charges that came out stable, except those whose energy is only an estimate. Each functional relaxes from the last one's structure, and stops once it's predicted to gain under 8 meV more (16 in r²SCAN, after its first step), so distances may be a few hundredths of an Å off its own minimum, or still the last one's. One k-point can split bonds that should be equal, by as much as 6% for a soft centre in a narrow gap, and so a splitting of that size doesn't show a real distortion. A guest's move off its site may be false too. Orbitals are Kohn–Sham ones at the supercell's one k-point, which misses the band edges, and count from that functional's own valence-band top with no correction for the cell's charge, so they aren't transition levels. The nearest atoms needn't all be bonded.", "host_band_edges_on_r²SCAN's_structure_with_the_mean_potentials_aligned": {"r²SCAN": {"valence_band_top_eV": 0.0, "conduction_band_bottom_eV": 3.81}, "HSE06": {"valence_band_top_eV": -0.63, "conduction_band_bottom_eV": 3.9}}, "host_static_permittivity_in_r²SCAN_principal_values": [8.3, 8.3, 9.5], "r²SCAN": {"moments_and_shares": "within VASP's atomic spheres", "nearest_atoms_of_the_replaced_atom_Å": {"N": [2.08, 2.08, 2.09, 2.11]}, "by_charge": {"0": {"nearest_atoms_Å": {"N": [2.12, 2.12, 2.12, 2.22]}, "guest_off_its_site_Å": 0.04, "largest_move_of_a_host_atom_Å": 0.07, "percent_of_the_trapped_carrier_on_the_guest": 15}, "-1": {"nearest_atoms_Å": {"N": [2.16, 2.16, 2.16, 2.18]}, "guest_off_its_site_Å": 0.03, "largest_move_of_a_host_atom_Å": 0.1, "the_cell's_moment_μB": 0, "highest_filled_orbital": {"eV": 0.48, "percent_on_the_guest": 14}, "lowest_empty_orbital": {"eV": 4.83, "percent_on_the_guest": 2}}}}, "HSE06": {"moments_and_shares": "Hirshfeld's and Voronoi's, in our DFT code", "nearest_atoms_of_the_replaced_atom_Å": {"N": [2.08, 2.08, 2.08, 2.11]}, "by_charge": {"+1": {"nearest_atoms_Å": {"N": [2.07, 2.14, 2.14, 2.21]}, "guest_off_its_site_Å": 0.08, "largest_move_of_a_host_atom_Å": 0.07, "the_cell's_moment_μB": 2, "moment_on_the_guest_μB": 0.16, "highest_filled_orbital": {"eV": 0.02, "percent_on_the_guest": 8}, "lowest_empty_orbital": {"eV": 1.13, "percent_on_the_guest": 10}}, "0": {"nearest_atoms_Å": {"N": [2.11, 2.14, 2.16, 2.17]}, "guest_off_its_site_Å": 0.05, "largest_move_of_a_host_atom_Å": 0.07, "the_cell's_moment_μB": 1, "moment_on_the_guest_μB": 0.08, "highest_filled_orbital": {"eV": 0.34, "percent_on_the_guest": 9}, "lowest_empty_orbital": {"eV": 1.22, "percent_on_the_guest": 10}}, "-1": {"nearest_atoms_Å": {"N": [2.14, 2.14, 2.15, 2.17]}, "guest_off_its_site_Å": 0.03, "largest_move_of_a_host_atom_Å": 0.09, "the_cell's_moment_μB": 0, "highest_filled_orbital": {"eV": 0.46, "percent_on_the_guest": 9}, "lowest_empty_orbital": {"eV": 5.61, "percent_on_the_guest": 2}}}}, "DD-RSH-CAM": {"moments_and_shares": "Hirshfeld's and Voronoi's, in our DFT code", "nearest_atoms_of_the_replaced_atom_Å": {"N": [2.08, 2.08, 2.08, 2.11]}, "by_charge": {"+2": {"nearest_atoms_Å": {"N": [2.15, 2.15, 2.17, 2.19]}, "guest_off_its_site_Å": 0.02, "largest_move_of_a_host_atom_Å": 0.1, "the_cell's_moment_μB": 3, "moment_on_the_guest_μB": 0.21, "highest_filled_orbital": {"eV": -0.21, "percent_on_the_guest": 0}, "lowest_empty_orbital": {"eV": 2.01, "percent_on_the_guest": 10}}, "+1": {"nearest_atoms_Å": {"N": [2.07, 2.16, 2.16, 2.23]}, "guest_off_its_site_Å": 0.09, "largest_move_of_a_host_atom_Å": 0.08, "the_cell's_moment_μB": 2, "moment_on_the_guest_μB": 0.13, "highest_filled_orbital": {"eV": 0.12, "percent_on_the_guest": 9}, "lowest_empty_orbital": {"eV": 2.21, "percent_on_the_guest": 10}}, "0": {"nearest_atoms_Å": {"N": [2.12, 2.12, 2.15, 2.26]}, "guest_off_its_site_Å": 0.09, "largest_move_of_a_host_atom_Å": 0.1, "the_cell's_moment_μB": 1, "moment_on_the_guest_μB": 0.07, "highest_filled_orbital": {"eV": 0.27, "percent_on_the_guest": 8}, "lowest_empty_orbital": {"eV": 2.46, "percent_on_the_guest": 10}}, "-1": {"nearest_atoms_Å": {"N": [2.15, 2.15, 2.15, 2.18]}, "guest_off_its_site_Å": 0.03, "largest_move_of_a_host_atom_Å": 0.09, "the_cell's_moment_μB": 0, "highest_filled_orbital": {"eV": 0.46, "percent_on_the_guest": 8}, "lowest_empty_orbital": {"eV": 6.38, "percent_on_the_guest": 2}}}}}, "structure": {"host": {"relaxed_in": "r²SCAN", "relaxed_by": "our DFT code", "cell": {"a": 10.17, "b": 6.315, "c": 7.464, "beta": 132.77}, "sites": [["In", "2a", 0, 0, 0], ["Al", "2a", 0.0872, 0, 0.6678], ["Al", "2a", 0.5008, 0, 0.0076], ["Al", "2a", 0.5767, 0, 0.6676], ["Al", "4b", 0.2497, 0.2528, 0.5039], ["Al", "4b", 0.3373, 0.2498, 0.1753], ["N", "2a", 0.2086, 0, 0.0022], ["N", "2a", 0.277, 0, 0.6695], ["N", "2a", 0.6919, 0, 0.0059], ["N", "2a", 0.7506, 0, 0.6437], ["N", "4b", 0.0273, 0.2674, 0.1858], ["N", "4b", 0.439, 0.2528, 0.5054]], "starting_structure": "an ordered model of a disordered alloy, made by putting other elements into a structure from the Materials Project or the Crystallography Open Database and relaxing it with the learned potential PET-OMat"}, "defect_in_r²SCAN": {"supercell_vectors_Å": [[-5.07, 6.315, 5.478], [5.07, 6.315, -5.478], [-5.1, 6.315, -5.481]], "the_16_nearest_atoms_from_the_guest_by_charge_Å": {"0": [["N", -0.69, 0.0, -2.01], ["N", -0.61, 1.73, 1.06], ["N", -0.61, -1.73, 1.06], ["N", 2.22, 0.0, 0.04], ["Al", -2.48, -1.57, 0.98], ["Al", -2.48, 1.58, 0.98], ["N", -3.11, 0.0, 0.04], ["Al", 0.01, -1.56, -2.71], ["Al", 0.01, 1.56, -2.71], ["Al", -2.56, 0.0, -1.82], ["Al", 0.01, -3.16, 0.06], ["Al", 0.01, 3.16, 0.06], ["Al", 2.6, 0.0, -1.84], ["Al", 2.56, 1.62, 1.0], ["Al", 2.56, -1.62, 1.0], ["Al", 0.02, -1.6, 2.78]], "-1": [["N", -0.72, 1.73, 1.07], ["N", -0.72, -1.73, 1.07], ["N", -0.8, 0.0, -2.01], ["N", 2.18, 0.0, 0.02], ["Al", -0.07, -1.55, -2.69], ["Al", -0.07, 1.55, -2.69], ["Al", 2.51, 1.57, 0.97], ["Al", 2.51, -1.57, 0.97], ["Al", 2.54, 0.0, -1.8], ["Al", -0.07, -3.13, 0.07], ["Al", -0.07, 3.13, 0.07], ["Al", -2.56, -1.57, 0.97], ["Al", -2.56, 1.57, 0.97], ["Al", -0.05, 1.59, 2.76], ["Al", -0.05, -1.59, 2.76], ["Al", -2.65, 0.0, -1.8]]}}}, "notes": {"on all the methods": ["Charges from +3 to −1 were calculated, in a supercell of 64 atoms whose images lie 9.8 Å apart. There, at one mean-value k-point, away from Γ, VASP relaxed 36 defect structures with PBEsol, and then, with r²SCAN, the best at each charge that the defect held. A relaxation stops, often at its first step in the second functional, once it is predicted to gain under 4 meV more in the first or 8 meV in the second (16 after its first step), and that gain is counted. One that runs out of steps may have up to 50 meV left. The size correction (after Kumagai and Oba) uses a static permittivity of 8.3 to 9.5 by axis. Of the structures in PBEsol, 4 began from random distortions, at a charge of −1. Where PBEsol left other forms near the best there, the lowest few were relaxed in r²SCAN too. That stage found no clearly lower state that is counted.", "Only the nearest neighbours are listed, so longer bonds may be left out.", "Every value leaves out spin–orbit coupling, which in r²SCAN hardly changes the host's gap.", "The host was relaxed with its symmetry kept. On a coarser k-mesh that both codes took, VASP's gap with the supercell's PAW files differs from our DFT code's in HSE06 by −0.011 eV (−0.2%), and in DD-RSH-CAM by −0.041 eV (−0.8%). The conduction-band bottom is set by our DFT code's gap, so depths below it from VASP's cells would change by as much against VASP's own.", "DD-RSH-CAM's share of exact exchange comes from the electronic permittivity in r²SCAN, and wasn't made self-consistent. Fitted to the screening in the random-phase approximation on r²SCAN's bands, its inverse range is 1.43 Å⁻¹.", "The search can still miss a lower structure. In 91 settled defects of a random sample, twelve further random starting structures at each charge that they held lowered the least energy at some Fermi level by over 0.1 eV in 11, in r²SCAN's first supercell. The median of those falls was 0.4 eV (17% of the gap), and the largest 1.9 eV. Counting unstable charges too, 27 of 424 states fell by over 0.1 eV. This record's values include no such further random structures.", "To scale any error here, 0.1 eV is 2.2% of this crystal's gap in HSE06. The tests and other runs of ours that the methods' notes cite mostly used earlier builds of the programs."], "on r²SCAN": ["Aligned by the mean electrostatic potential, HSE06's valence-band top lies 0.63 eV below r²SCAN's, and its conduction-band bottom 0.09 eV above r²SCAN's, whose gap is 3.81 eV with the supercell's settings. Unless it is said below, a deep level stays put while those edges move, so its depth changes by that edge's shift.", "With r²SCAN, VASP also relaxed the states that are stable or nearly so in a larger supercell, of 128 atoms whose images lie 12.0 Å apart, and corrected them likewise. That changed their energies by +0.07 eV at 0 with the hole trapped, +0.02 eV at 0 with the hole trapped in another way and 0.00 eV at −1. The results include those changes, while the structures and the relaxation that follows a capture are the first cell's. Any other charge takes the change of the nearest one that was repeated without a trapped carrier. Counting from the valence-band top, the first cell alone gave (0/−1) at 1.30 eV.", "At the level (0/−1) the hole is localised on a single N (one with 3 Al and 1 Cd neighbours). Its energy is taken from the orbital that it empties, in the distorted cell with that orbital filled, since r²SCAN would spread it out, and moves with the valence-band top from r²SCAN to HSE06. It isn't known whether the defect can turn positive, since no starting structure put a second hole into the first one's distortion.", "At a charge of −1, it has 4 N at 2.16 Å, where In had 4 N at 2.08 to 2.11 Å. At a charge of 0 the defect has the localised hole. 43% of its orbital is on one N, with 15% on one Cd and 13% in all on two more N nearby. The first N's 3 bonds to Al, of 1.86 Å, lengthen by 0.06 Å, and its bond to Cd, of 2.18 Å, lengthens by 0.04 Å.", "By these energies the crystal can't form from N₂ at 1000 K and 1 bar (−1.03 eV for N), so, of the growths that its competing phases allow, the one that needs the least of that gas is taken, whether or not it is the best. These energies put the crystal 45 meV per atom above its competing phases of other formulas, so it is taken as level with them, which narrows the chemical potentials' range or fixes them.", "The following capture's numbers are only for information, and aren't settled, since the carrier is loosely trapped, and in an earlier test in GaN such a one's emission came out 0.8 eV too low, or 23% of its gap. At a charge of 0 the defect can capture an electron from the conduction-band bottom, which frees 3.27 eV. The atoms then move, by 1.1 amu^½ Å in mass-weighted distance, and give 0.52 eV to phonons, so the emission peaks at 2.75 eV. Of that relaxation, 0.23 eV is the correction for the cell's size, mostly for the ions' polarisation beyond it. The motion and its forces are only those within the cell. By the forces that set off that motion, the phonons' mean energy is 77 meV, and so the Huang–Rhys factor is 6.8. That makes the band 0.47 eV wide at half its height in the cold, and 0.50 eV at 300 K. The two states' parabolas cross 3.6 eV up, which is the classical barrier to capture without light. Any error in HSE06's gap passes into these energies.", "These further numbers aren't settled. A state at a charge of +1 isn't counted, since this method can't put a further, loosely held hole on the same footing as the trapped first one. If it is counted, then by r²SCAN's own states, at +3, +2, +1, 0 and −1, without the trapped one, (+1/0) lies 0.09 eV above the valence-band top. A carrier in a wide orbital is counted from its band edge there, and moves with it from r²SCAN to HSE06. The energy of so spread a hole depends on the cell. At its one k-point, the perfect crystal's highest filled level lies 0.08 eV below the valence-band top.", "With the Fermi level less than 0.50 eV below the conduction-band bottom its energy is below zero, so it would form until it had pushed the Fermi level back.", "In GaN, two holes that spread as far over their neighbours as this one still came out about 0.2 eV too deep, or 6% of its gap, in the larger supercell. HSE06 often makes so wide a gap too narrow, by a few tenths of an eV or, in the widest, by over 2 eV, so levels may lie further from one edge or both than is given, and one just inside the true gap may be missed. The edges' error also passes into the formation energies of charged states, and of those with a shallow or localised carrier.", "The chemical potentials rest on energies at 0 K in r²SCAN, by our DFT code, of the elements, the host and any competing phases, each relaxed within its symmetry and searched for lower magnetic states in small cells. Those phases were picked from lists of known and predicted crystals by earlier calculations and learned potentials' estimates, so one may have been missed. Unmeasured cells that seem to be only the host with a little of the guest weren't counted."], "on HSE06": ["Our DFT code then relaxed the perfect cell and six of the defect's structures in HSE06, on the same lattice. The perfect cell's atoms moved by up to 0.01 Å, which gained 0.01 eV, and the defect's structures were given the same moves beforehand. The valence-band top and the gap of 4.54 eV are HSE06's by our DFT code for the crystal's own cell, whose atoms were relaxed likewise, but on a k-mesh and with its symmetry kept. That widened the gap by 0.01 eV.", "At each structure's end our DFT code searched for a lower electronic state, with the net spin free. The atoms were held in that search, so it can miss a state that is lower only once they have moved. For the states that count it found none more than 0.03 eV lower.", "With r²SCAN, VASP also relaxed the states that are stable or nearly so in a larger supercell, of 128 atoms whose images lie 12.0 Å apart, and corrected them likewise. That changed their energies by +0.02 eV at 0 and 0.00 eV at −1. HSE06 wasn't run in that cell, and its energies at those charges are given the same changes. Any other charge takes the change of the nearest one that was repeated without a trapped carrier. Where its own hole is spread and not trapped, that state takes the change of the one without it.", "As the Fermi level rises through the gap, the defect's charge goes from +1 to 0, then −1. (+1/0) lies 0.48 eV above the valence-band top and 4.06 eV below the conduction-band bottom. (0/−1) lies 0.99 eV above the valence-band top and 3.55 eV below the conduction-band bottom.", "Counting from the valence-band top, the study from r²SCAN's energies, in HSE06's gap of 4.53 eV on r²SCAN's structure, has (0/−1) at 1.26 eV. That study's energy at a charge of 0 isn't plain r²SCAN's, whose self-interaction tends to spread a carrier. The trapped hole's energy is taken from its orbital, as calculated in the same structure without that carrier.", "At a charge of −1, it has 4 N at 2.15 Å, where In had 4 N at 2.07 to 2.10 Å. At a charge of 0, with one unpaired electron and 61% of the atoms' spin on two N, it has 4 N at 2.11 to 2.17 Å, where In had 4 N at 2.07 to 2.10 Å. At a charge of +1, with two unpaired electrons and 62% of the atoms' spin on three N, it has 4 N at 2.07 to 2.21 Å, where In had 4 N at 2.07 to 2.10 Å.", "The defect's own relaxation in HSE06 gained 0.04 eV at +3, 0.03 eV at +2, 0.02 eV at +1, 0.01 eV at 0 and 0.00 eV at −1. With self-interaction taken out, the study in r²SCAN traps a hole 1.26 eV from the valence-band top, at a charge of 0. Methods can differ by half an eV or more on such a carrier, even on one structure.", "At a charge of 0 the defect can capture an electron from the conduction-band bottom, which frees 3.55 eV. The atoms then move, by 0.8 amu^½ Å in mass-weighted distance, and give 0.47 eV to phonons, so the emission peaks at 3.09 eV. Of that relaxation, 0.21 eV is the correction for the cell's size, mostly for the ions' polarisation beyond it. The motion and its forces are only those within the cell. By the forces that set off that motion, the phonons' mean energy is 78 meV, and so the Huang–Rhys factor is 6.0. That makes the band 0.45 eV wide at half its height in the cold, and 0.47 eV at 300 K. The two states' parabolas cross 5.1 eV up, which is the classical barrier to capture without light. Any error in HSE06's gap passes into these energies. Stiff modes rule the phonons' mean energy, so the Huang–Rhys factor is a lower bound. This hybrid's light, as it's calculated here, wasn't checked against measurement.", "No starting structure put a second hole into the first one's distortion, so a state with two may lie lower than any here, which would deepen its level or add one.", "HSE06 often makes so wide a gap too narrow, by a few tenths of an eV or, in the widest, by over 2 eV, so levels may lie further from one edge or both than is given, and one just inside the true gap may be missed.", "The search can miss holes that are trapped on separate anions, and the hybrid was given a further start for them only where its notes say so, on one choice of atoms. So a state with several holes may lie lower than any here, by some tenths of an eV or more, which would move or add levels on the valence band's side."], "on DD-RSH-CAM": ["Our DFT code then relaxed the perfect cell and seven of the defect's structures in DD-RSH-CAM, on the same lattice. The perfect cell's atoms moved by up to 0.01 Å, which gained 0.01 eV, and the defect's structures were given the same moves beforehand. The valence-band top and the gap of 5.22 eV are DD-RSH-CAM's by our DFT code for the crystal's own cell, whose atoms were relaxed likewise, but on a k-mesh and with its symmetry kept. That widened the gap by 0.01 eV. DD-RSH-CAM's share of exact exchange falls from 100% at short range to 22% at long range, which is the inverse of the crystal's electronic permittivity, and is half way between at 0.3 Å.", "At each structure's end our DFT code searched for a lower electronic state, with the net spin free. The atoms were held in that search, so it can miss a state that is lower only once they have moved. For the states that count it found none more than 0.03 eV lower.", "With r²SCAN, VASP also relaxed the states that are stable or nearly so in a larger supercell, of 128 atoms whose images lie 12.0 Å apart, and corrected them likewise. That changed their energies by +0.02 eV at 0 and 0.00 eV at −1. DD-RSH-CAM wasn't run in that cell, and its energies at those charges are given the same changes. Any other charge takes the change of the nearest one that was repeated without a trapped carrier. Where its own hole is spread and not trapped, that state takes the change of the one without it.", "As the Fermi level rises through the gap, the defect's charge goes from +2 to +1, then 0, then −1. (+2/+1) lies 0.36 eV above the valence-band top and 4.85 eV below the conduction-band bottom. (+1/0) lies 0.98 eV above the valence-band top and 4.24 eV below the conduction-band bottom. (0/−1) lies 1.55 eV above the valence-band top and 3.66 eV below the conduction-band bottom.", "Counting from the valence-band top, the study from r²SCAN's energies, in HSE06's gap of 4.5 eV, has (0/−1) at 1.26 eV. That puts (0/−1) 3.27 eV below HSE06's conduction-band bottom. That study's energy at a charge of 0 isn't plain r²SCAN's, whose self-interaction tends to spread a carrier. The trapped hole's energy is taken from its orbital, as calculated in the same structure without that carrier.", "At a charge of −1, it has 4 N at 2.15 to 2.18 Å, where In had 4 N at 2.07 to 2.11 Å. At a charge of 0, with one unpaired electron and 58% of the atoms' spin on one N, it has 4 N at 2.12 to 2.26 Å, where In had 4 N at 2.07 to 2.11 Å. At a charge of +1, with two unpaired electrons and 69% of the atoms' spin on three N, it has 4 N at 2.07 to 2.23 Å, where In had 4 N at 2.07 to 2.11 Å. At a charge of +2, with three unpaired electrons and 69% of the atoms' spin on four N, it has 4 N at 2.15 to 2.19 Å, where In had 4 N at 2.07 to 2.11 Å.", "At a charge of +3 it can rearrange, but the best such structure that was found misses being stable by 0.62 eV where it comes nearest: it has 4 N at 2.03 to 2.30 Å, where In had 4 N at 2.07 to 2.11 Å, and lies 0.4 Å off the site, and 2 N atoms have moved 1.2 Å off their sites, and two N have formed a bond of 1.27 Å.", "The defect's own relaxation in DD-RSH-CAM gained 0.09 eV at +3, 0.07 eV at +2, 0.04 eV at +1, 0.09 eV at 0 and 0.00 eV at −1. With self-interaction taken out, the study in r²SCAN traps a hole 1.26 eV from the valence-band top, at a charge of 0. Methods can differ by half an eV or more on such a carrier, even on one structure.", "At a charge of 0 the defect can capture an electron from the conduction-band bottom, which frees 3.66 eV. The atoms then move, by 1.1 amu^½ Å in mass-weighted distance, and give 0.63 eV to phonons, so the emission peaks at 3.03 eV. Of that relaxation, 0.20 eV is the correction for the cell's size, mostly for the ions' polarisation beyond it. The motion and its forces are only those within the cell. By the forces that set off that motion, the phonons' mean energy is 73 meV, and so the Huang–Rhys factor is 8.7. That makes the band 0.51 eV wide at half its height in the cold, and 0.54 eV at 300 K. The two states' parabolas cross 3.6 eV up, which is the classical barrier to capture without light. Any error in DD-RSH-CAM's gap passes into these energies. Stiff modes rule the phonons' mean energy, so the Huang–Rhys factor is a lower bound. This hybrid's light, as it's calculated here, wasn't checked against measurement.", "No starting structure put a second hole into the first one's distortion, so a state with two may lie lower than any here, which would deepen its level or add one.", "The search can miss holes that are trapped on separate anions, and the hybrid was given a further start for them only where its notes say so, on one choice of atoms. So a state with several holes may lie lower than any here, by some tenths of an eV or more, which would move or add levels on the valence band's side."]}, "run_times": ["HSE06 single point, with a search for lower states, in our DFT code, 2 runs (64 atoms): 56 to 89 s each on 8 vCPUs (AMD EPYC).", "HSE06 relaxation, with a search for lower states, in our DFT code, 7 runs (64 atoms): 68 to 657 s each on 8 vCPUs (AMD EPYC, Intel Xeon).", "HSE06 band edges of the host in our DFT code (16 atoms): 20 s on 16 vCPUs (AMD EPYC).", "HSE06 relaxation of the host's own cell in our DFT code (16 atoms): 82 s on 8 vCPUs (Intel Xeon).", "HSE06 band edges of the host in our DFT code (16 atoms): 69 s on 8 vCPUs (Intel Xeon).", "DD-RSH-CAM single point, with a search for lower states, in our DFT code, 2 runs (64 atoms): 66 to 201 s each on 8 vCPUs (AMD EPYC).", "DD-RSH-CAM relaxation, with a search for lower states, in our DFT code, 8 runs (64 atoms): 85 to 954 s each on 8 vCPUs (AMD EPYC, Intel Xeon).", "DD-RSH-CAM band edges of the host in our DFT code (16 atoms): 29 s on 16 vCPUs (AMD EPYC).", "DD-RSH-CAM relaxation of the host's own cell in our DFT code (16 atoms): 123 s on 8 vCPUs (Intel Xeon).", "DD-RSH-CAM band edges of the host in our DFT code (16 atoms): 55 s on 8 vCPUs (Intel Xeon).", "HSE06 single point of a reference in our DFT code, 2 runs (1 to 2 atoms): 24 to 33 s each on 8 vCPUs (AMD EPYC).", "r²SCAN single point, with a search for lower states, in our DFT code, 3 runs (64 atoms): 17 to 38 s each on 8 vCPUs (AMD EPYC).", "r²SCAN single point of a reference in our DFT code, 2 runs (1 to 2 atoms): 4 to 5 s each on 8 vCPUs (AMD EPYC)."]}